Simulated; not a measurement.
{"formula": "Ca2Pd4GaAs3", "space_group": "P-4m2", "property": "electric field gradients and quadrupole couplings", "method": {"name": "r²SCAN", "program": "dft", "known_error": "In our tests on 74 crystals, 83 quadrupole couplings of various elements lay typically 10% from the measured ones, and within 25% four times in five, though small ones can be far off."}, "notes": ["The gradients are for atoms at rest. Vzz is the tensor's principal value of largest size. A coupling is the size of eQVzz/h, for the isotope's tabulated quadrupole moment Q (Stone, IAEA, INDC(NDS)-0833, 2021). A site's number counts its element's sites in the structure's order."], "caution": "Some of these results are doubtful; see the notes after them.", "values": {"sites": {"Ca": {"Vzz_1e21_V_per_m2": -0.84, "asymmetry": 0.8, "isotope": "43Ca", "quadrupole_coupling_size_MHz": 0.829, "highest_NQR_line_MHz": 0.166}, "Pd1": {"Vzz_1e21_V_per_m2": null}, "Pd2": {"Vzz_1e21_V_per_m2": null}, "Pd3": {"Vzz_1e21_V_per_m2": null}, "Ga": {"Vzz_1e21_V_per_m2": -6.25, "asymmetry": 0.0, "isotope": "69Ga", "quadrupole_coupling_size_MHz": 25.9, "highest_NQR_line_MHz": 12.9}, "As1": {"Vzz_1e21_V_per_m2": -5.88, "asymmetry": 0.0, "Vzz_axis": "along c", "isotope": "75As", "quadrupole_coupling_size_MHz": 44.2, "highest_NQR_line_MHz": 22.1}, "As2": {"Vzz_1e21_V_per_m2": -1.14, "asymmetry": 0.77, "Vzz_axis": "at right angles to c", "isotope": "75As", "quadrupole_coupling_size_MHz": 8.57, "highest_NQR_line_MHz": 4.69}}}, "structure": {"cell": {"a": 4.219, "c": 10.568}, "sites": [["Ca", "2g", 0, 0.5, 0.2433], ["Pd", "1a", 0, 0, 0], ["Pd", "1b", 0.5, 0.5, 0], ["Pd", "2g", 0, 0.5, 0.6335], ["Ga", "1c", 0.5, 0.5, 0.5], ["As", "1d", 0, 0, 0.5], ["As", "2g", 0, 0.5, 0.8651]], "relaxed_in": "r²SCAN", "starting_structure": "a calculated one from the Alexandria database"}, "ground_state": {"method": "r²SCAN", "program": "dft", "energy_above_hull_meV_per_atom": 69, "magnetic_order": "none"}, "notes_on_the_results": {"notes": ["In 10²¹ V/m², Vzz comes out as +2.17 (asymmetry 0.00) at Pd1, +2.1 (asymmetry 0.00) at Pd2 and +5.24 (asymmetry 0.44) at Pd3. That isn't given as a value, since it's what is left of large parts that cancel, on which our codes have disagreed.", "At As2, a coarser mesh of k-points changes the gradient by 9%.", "By Löwdin's projections, As1's p orbital along the axis of Vzz holds 1.30 electrons, and the two across it 1.14 each on average; As2's p orbital along the axis of Vzz holds 1.29 electrons, and the two across it 1.25 each on average. These counts move charge from anions to cations, so they compare only between sites with like neighbours, and to about 0.03 electron. In our tests an imbalance of under 0.2 electron followed the gradient poorly.", "At Ca and Ga, a coarser mesh of k-points may change the gradient by up to a quarter, or by 0.04 × 10²¹ V/m² where it is small."]}, "run_times": {"this_property": ["r²SCAN single point with electric field gradients (10 atoms, 2,250 k-points): 28 s on 16 vCPUs (AMD EPYC).", "r²SCAN single point with electric field gradients (10 atoms, 968 k-points): 38 s on 4 vCPUs (AMD EPYC).", "r²SCAN single point (10 atoms, 486 k-points): 49 s on 4 vCPUs (AMD EPYC).", "Together these used 13 vCPU-minutes."]}}